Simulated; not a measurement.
{"formula": "FeIr", "space_group": "Cm", "property": "magnetic moments under pressure", "method": {"name": "r²SCAN, from cells of slightly less and more volume with the shape and atoms relaxed, at 0 K", "program": "dft", "known_error": "In our tests of r²SCAN on three strongly magnetic metals, the net moment's fall with pressure was within 12% of the measured one in two of them, but three times too small in YFe₂, and in 29 crystals whose d ln m/d ln V was 1 or more, another meta-GGA found no magnetic order in half, and typically differed by a factor of two in the rest."}, "notes": ["The values leave out spin–orbit coupling.", "The remaining notes are on the crystal's structure and ground state.", "r²SCAN puts the magnetic metals Cr, Fe and Co too low in energy beside many of their compounds, so one that has been made can seem unstable, most of all where that element is among its competing phases.", "r²SCAN can give a metal moments that are too large, or that the real one lacks, and can choose the wrong order."], "caution": "The crystal's structure or ground state is in some doubt; see the notes after the results.", "values": {"log_moment_slope_with_log_volume": 0.9, "hydrostatic_bulk_modulus_GPa": 232}, "structure": {"cell": {"a": 9.568, "b": 2.726, "c": 6.351, "beta": 105.94}, "sites": [["Fe", "2a", 0, 0, 0], ["Fe", "2a", 0.0582, 0, 0.6117], ["Fe", "2a", 0.378, 0, 0.2781], ["Ir", "2a", 0.3398, 0, 0.6686], ["Ir", "2a", 0.6525, 0, 0.3316], ["Ir", "2a", 0.7187, 0, 0.9423]], "relaxed_in": "r²SCAN", "starting_structure": "a calculated one from the Alexandria database"}, "ground_state": {"method": "r²SCAN", "program": "dft", "energy_above_hull_meV_per_atom": 109, "magnetic_order": "antiferromagnetic"}, "notes_on_the_results": {"notes": ["With 2% less and more volume (steps of 0.02 in ln V), and the shape and atoms relaxed, in the same magnetic order, the pressure changes by +4.88 and −4.40 GPa, which is a bulk modulus of 232 GPa. Each 1% of volume changes a by 0.28%, b by 0.39% and c by 0.35%, and the angles too.", "The integral of the spin density's size, which is 1.70 μB per atom, changes by −1.83% when squeezed and by +1.76% when stretched, so d ln m/d ln V is 0.90.", "The remaining notes are on the crystal's structure and ground state.", "The crystal lies 109 meV per atom above another structure of this formula, one built by analogy with a form of FeRh, in space group Pm-3m.", "Against the structure on which the magnetic orders were first compared, the lowest one's relaxation strains the crystal by up to 2.7% and shifts atoms by up to 0.11 Å."]}, "run_times": {"this_property": ["r²SCAN relaxation in a fixed cell, 9 runs (12 atoms, 576 k-points, spin-polarised): from 48 s (2 steps) to 2.4 min (4 steps) on 16 vCPUs (Intel Xeon), summing to 12 min."]}}